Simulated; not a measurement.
{"series": "the N vacancy in a stack of Al₂O₃ on Al₀.₂₅Ga₀.₇₅N(0001), by its depth at interface 2, the N face, (000-1), of Al₀.₂₅Ga₀.₇₅N under Al₂O₃", "what_changes": "its depth, and with it the local bonds and strain, and the potential of any built-in field, which in a glass is an accident of this small cell", "about": "These values are gathered from the members' own records, and the series may have further members that aren't given here. A pair of members is compared in the methods that have both. The methods disagree on it if two put it in opposite orders, each by more than any stated margin, and it's otherwise too close to tell if one is within that margin. Signs are counted likewise. A percentage is null where the mean size is within the margin. Agreement between methods doesn't show that they're right.", "quantities": [{"quantity": "the level +3/+2, in eV over the valence edge of Al₀.₂₅Ga₀.₇₅N", "methods_and_checks": ["Plane-wave PAW DFT, with waves that fade out about a cutoff of 510 eV and end at 561, the one k-point (¼, ¼, ¼) and 0.01 eV of Gaussian smearing. The meta-GGA r²SCAN and the screened hybrid HSE06 each relaxed all the atoms, at a fixed lattice. Each cell is a periodic stack of 200 to 350 atoms or so, and a charge's images are corrected for in a model of layered dielectrics. Each charge has the lowest form that a search found near that site with the charge kept at the defect. Where a level lies outside the stack's gap, one of its charges is only metastable, and may lie several eV over a form that gives its carrier to the bands. A layer's band edges are calculated apart, in the same functional on a k-mesh, and lined up by the potential at its inner atoms. They are the bulk material's, and lack a thin layer's confinement, though a monolayer's are those of the lone sheet. A crystal's have r²SCAN's shift from spin–orbit coupling, which nothing else has, and a glass's lie in the tails of its bands. Against 10 measured levels of dangling bonds at Si and SiC under SiO₂, HSE06 was 0.58 eV off on average (28% of the gap). That failed our check, as it did no better between like cases than predicting no change. On Si its +1/0 levels were on average 0.31 eV too low (28%), and its 0/−1 levels 0.13 eV too high (12%). On SiC those of a C adatom over a second-layer C, which may not be the measured centre, were 2.01 eV too high (62%). On the hollow site, which was tried afterwards, its +1/0 level was 0.43 eV too low (13%), and its 0/−1 level 0.92 eV too high (28%). Against 46 measured levels of main-group defects in bulk crystals, placed in the middle of such stacks' channels, HSE06 gave a value for 43, and was 0.13 eV off on average (7% of the gap). That missed our marks, but beat predicting no change between like cases. Against 24 measured levels of transition metals placed likewise, HSE06 was 0.18 eV off on average (13% of the gap). That passed our check. Against 9 measured levels in insulators, which are less surely assigned, HSE06 gave a value for 7, and was 0.54 eV off on average (8% of the insulator's calculated gap), mostly too low. That missed our marks, but beat predicting no change between like cases. Against 36 measured valence offsets at insulators, HSE06 was 0.73 eV off on average (36% of their size), mostly too low. That missed our marks, but beat predicting no change between like cases. HSE06's isotropic hyperfine couplings were a median of 22% from 9 measured ones. That missed our marks, but beat predicting no change between like cases. On Al₂O₃ on Al₀.₂₅Ga₀.₇₅N(0001): The disorder of so small a cell leaves a built-in field of about 0.6 V/nm in the film, in HSE06, which shifts its levels with depth. The Al₂O₃ has partly ordered, following the crystal, with its O in five planes, so it is no true glass, though its band edges are taken as the glass's."], "members": [{"member": "0.9 Å into the Al₀.₂₅Ga₀.₇₅N from interface 2, the N face, (000-1), of Al₀.₂₅Ga₀.₇₅N under Al₂O₃ (at N11, which was bonded to three Ga and one Al)", "note": "In HSE06 these two charges are never the lowest together. In HSE06's charge +3 a neighbouring O has moved into the vacant site and left its own, which makes another defect. So a level between such a charge and another joins two different defects. In HSE06 these atoms have left their sites in the clean stack, by up to 2.7 Å: in charge +3, Al251. The energies and levels of such a charge include that rearrangement.", "HSE06": 1.25, "HISS": 1.79, "TASK": 0.24, "r²SCAN": 0.5}, {"member": "3.5 Å into the Al₀.₂₅Ga₀.₇₅N from interface 2, the N face, (000-1), of Al₀.₂₅Ga₀.₇₅N under Al₂O₃ (at N40, which was bonded to four Ga)", "note": "In HSE06 these two charges are never the lowest together.", "HSE06": 1.01, "HISS": 1.44, "TASK": 0.4, "r²SCAN": 0.37}, {"member": "6.1 Å into the Al₀.₂₅Ga₀.₇₅N from interface 2, the N face, (000-1), of Al₀.₂₅Ga₀.₇₅N under Al₂O₃ (at N67, which was bonded to four Ga)", "note": "In HSE06 these two charges are never the lowest together.", "HSE06": 0.87, "HISS": 1.32, "TASK": 0.37, "r²SCAN": 0.26}], "agreement": {"margin": 0.05, "HISS against HSE06": {"on_each_member's_sign": {"agree": 3, "disagree": 0}, "on_each_pair's_order": {"agree": 3, "disagree": 0}, "mean_difference": 0.473, "mean_absolute_difference_as_percent_of_the_mean_size": 45.4, "mean_absolute_difference_in_changes_between_members_as_percent_of_their_mean_size": 28.9}, "TASK against HSE06": {"on_each_member's_sign": {"agree": 3, "disagree": 0}, "on_each_pair's_order": {"agree": 0, "disagree": 2, "too_close_to_tell": 1}, "mean_difference": -0.707, "mean_absolute_difference_as_percent_of_the_mean_size": 67.7, "mean_absolute_difference_in_changes_between_members_as_percent_of_their_mean_size": 134.2}, "r²SCAN against HSE06": {"on_each_member's_sign": {"agree": 3, "disagree": 0}, "on_each_pair's_order": {"agree": 3, "disagree": 0}, "mean_difference": -0.667, "mean_absolute_difference_as_percent_of_the_mean_size": 63.9, "mean_absolute_difference_in_changes_between_members_as_percent_of_their_mean_size": 36.8}}}, {"quantity": "the level +3/+1, in eV over the valence edge of Al₀.₂₅Ga₀.₇₅N", "methods_and_checks": ["Plane-wave PAW DFT, with waves that fade out about a cutoff of 510 eV and end at 561, the one k-point (¼, ¼, ¼) and 0.01 eV of Gaussian smearing. The meta-GGA r²SCAN and the screened hybrid HSE06 each relaxed all the atoms, at a fixed lattice. Each cell is a periodic stack of 200 to 350 atoms or so, and a charge's images are corrected for in a model of layered dielectrics. Each charge has the lowest form that a search found near that site with the charge kept at the defect. Where a level lies outside the stack's gap, one of its charges is only metastable, and may lie several eV over a form that gives its carrier to the bands. A layer's band edges are calculated apart, in the same functional on a k-mesh, and lined up by the potential at its inner atoms. They are the bulk material's, and lack a thin layer's confinement, though a monolayer's are those of the lone sheet. A crystal's have r²SCAN's shift from spin–orbit coupling, which nothing else has, and a glass's lie in the tails of its bands. Against 10 measured levels of dangling bonds at Si and SiC under SiO₂, HSE06 was 0.58 eV off on average (28% of the gap). That failed our check, as it did no better between like cases than predicting no change. On Si its +1/0 levels were on average 0.31 eV too low (28%), and its 0/−1 levels 0.13 eV too high (12%). On SiC those of a C adatom over a second-layer C, which may not be the measured centre, were 2.01 eV too high (62%). On the hollow site, which was tried afterwards, its +1/0 level was 0.43 eV too low (13%), and its 0/−1 level 0.92 eV too high (28%). Against 46 measured levels of main-group defects in bulk crystals, placed in the middle of such stacks' channels, HSE06 gave a value for 43, and was 0.13 eV off on average (7% of the gap). That missed our marks, but beat predicting no change between like cases. Against 24 measured levels of transition metals placed likewise, HSE06 was 0.18 eV off on average (13% of the gap). That passed our check. Against 9 measured levels in insulators, which are less surely assigned, HSE06 gave a value for 7, and was 0.54 eV off on average (8% of the insulator's calculated gap), mostly too low. That missed our marks, but beat predicting no change between like cases. Against 36 measured valence offsets at insulators, HSE06 was 0.73 eV off on average (36% of their size), mostly too low. That missed our marks, but beat predicting no change between like cases. HSE06's isotropic hyperfine couplings were a median of 22% from 9 measured ones. That missed our marks, but beat predicting no change between like cases. On Al₂O₃ on Al₀.₂₅Ga₀.₇₅N(0001): The disorder of so small a cell leaves a built-in field of about 0.6 V/nm in the film, in HSE06, which shifts its levels with depth. The Al₂O₃ has partly ordered, following the crystal, with its O in five planes, so it is no true glass, though its band edges are taken as the glass's."], "members": [{"member": "0.9 Å into the Al₀.₂₅Ga₀.₇₅N from interface 2, the N face, (000-1), of Al₀.₂₅Ga₀.₇₅N under Al₂O₃ (at N11, which was bonded to three Ga and one Al)", "note": "In HSE06's charge +3 a neighbouring O has moved into the vacant site and left its own, which makes another defect. So a level between such a charge and another joins two different defects. In HSE06 these atoms have left their sites in the clean stack, by up to 2.7 Å: in charge +3, Al251. The energies and levels of such a charge include that rearrangement.", "HSE06": 1.13, "HISS": 1.62, "TASK": 0.34, "r²SCAN": 0.47}, {"member": "3.5 Å into the Al₀.₂₅Ga₀.₇₅N from interface 2, the N face, (000-1), of Al₀.₂₅Ga₀.₇₅N under Al₂O₃ (at N40, which was bonded to four Ga)", "HSE06": 0.89, "HISS": 1.36, "TASK": 0.29, "r²SCAN": 0.3}, {"member": "6.1 Å into the Al₀.₂₅Ga₀.₇₅N from interface 2, the N face, (000-1), of Al₀.₂₅Ga₀.₇₅N under Al₂O₃ (at N67, which was bonded to four Ga)", "HSE06": 0.87, "HISS": 1.32, "TASK": 0.33, "r²SCAN": 0.29}], "agreement": {"margin": 0.05, "HISS against HSE06": {"on_each_member's_sign": {"agree": 3, "disagree": 0}, "on_each_pair's_order": {"agree": 2, "disagree": 0, "too_close_to_tell": 1}, "mean_difference": 0.47, "mean_absolute_difference_as_percent_of_the_mean_size": 48.8, "mean_absolute_difference_in_changes_between_members_as_percent_of_their_mean_size": 15.4}, "TASK against HSE06": {"on_each_member's_sign": {"agree": 3, "disagree": 0}, "on_each_pair's_order": {"agree": 0, "disagree": 0, "too_close_to_tell": 3}, "mean_difference": -0.643, "mean_absolute_difference_as_percent_of_the_mean_size": 66.8, "mean_absolute_difference_in_changes_between_members_as_percent_of_their_mean_size": 96.2}, "r²SCAN against HSE06": {"on_each_member's_sign": {"agree": 3, "disagree": 0}, "on_each_pair's_order": {"agree": 2, "disagree": 0, "too_close_to_tell": 1}, "mean_difference": -0.61, "mean_absolute_difference_as_percent_of_the_mean_size": 63.3, "mean_absolute_difference_in_changes_between_members_as_percent_of_their_mean_size": 30.8}}}, {"quantity": "the level +2/+1, in eV over the valence edge of Al₀.₂₅Ga₀.₇₅N", "methods_and_checks": ["Plane-wave PAW DFT, with waves that fade out about a cutoff of 510 eV and end at 561, the one k-point (¼, ¼, ¼) and 0.01 eV of Gaussian smearing. The meta-GGA r²SCAN and the screened hybrid HSE06 each relaxed all the atoms, at a fixed lattice. Each cell is a periodic stack of 200 to 350 atoms or so, and a charge's images are corrected for in a model of layered dielectrics. Each charge has the lowest form that a search found near that site with the charge kept at the defect. Where a level lies outside the stack's gap, one of its charges is only metastable, and may lie several eV over a form that gives its carrier to the bands. A layer's band edges are calculated apart, in the same functional on a k-mesh, and lined up by the potential at its inner atoms. They are the bulk material's, and lack a thin layer's confinement, though a monolayer's are those of the lone sheet. A crystal's have r²SCAN's shift from spin–orbit coupling, which nothing else has, and a glass's lie in the tails of its bands. Against 10 measured levels of dangling bonds at Si and SiC under SiO₂, HSE06 was 0.58 eV off on average (28% of the gap). That failed our check, as it did no better between like cases than predicting no change. On Si its +1/0 levels were on average 0.31 eV too low (28%), and its 0/−1 levels 0.13 eV too high (12%). On SiC those of a C adatom over a second-layer C, which may not be the measured centre, were 2.01 eV too high (62%). On the hollow site, which was tried afterwards, its +1/0 level was 0.43 eV too low (13%), and its 0/−1 level 0.92 eV too high (28%). Against 46 measured levels of main-group defects in bulk crystals, placed in the middle of such stacks' channels, HSE06 gave a value for 43, and was 0.13 eV off on average (7% of the gap). That missed our marks, but beat predicting no change between like cases. Against 24 measured levels of transition metals placed likewise, HSE06 was 0.18 eV off on average (13% of the gap). That passed our check. Against 9 measured levels in insulators, which are less surely assigned, HSE06 gave a value for 7, and was 0.54 eV off on average (8% of the insulator's calculated gap), mostly too low. That missed our marks, but beat predicting no change between like cases. Against 36 measured valence offsets at insulators, HSE06 was 0.73 eV off on average (36% of their size), mostly too low. That missed our marks, but beat predicting no change between like cases. HSE06's isotropic hyperfine couplings were a median of 22% from 9 measured ones. That missed our marks, but beat predicting no change between like cases. On Al₂O₃ on Al₀.₂₅Ga₀.₇₅N(0001): The disorder of so small a cell leaves a built-in field of about 0.6 V/nm in the film, in HSE06, which shifts its levels with depth. The Al₂O₃ has partly ordered, following the crystal, with its O in five planes, so it is no true glass, though its band edges are taken as the glass's."], "members": [{"member": "0.9 Å into the Al₀.₂₅Ga₀.₇₅N from interface 2, the N face, (000-1), of Al₀.₂₅Ga₀.₇₅N under Al₂O₃ (at N11, which was bonded to three Ga and one Al)", "note": "In HSE06 these two charges are never the lowest together. In HSE06's charge +3 a neighbouring O has moved into the vacant site and left its own, which makes another defect. So a level between such a charge and another joins two different defects. In HSE06 these atoms have left their sites in the clean stack, by up to 2.7 Å: in charge +3, Al251. The energies and levels of such a charge include that rearrangement.", "HSE06": 1.01, "HISS": 1.45, "TASK": 0.44, "r²SCAN": 0.44}, {"member": "3.5 Å into the Al₀.₂₅Ga₀.₇₅N from interface 2, the N face, (000-1), of Al₀.₂₅Ga₀.₇₅N under Al₂O₃ (at N40, which was bonded to four Ga)", "note": "In HSE06 these two charges are never the lowest together.", "HSE06": 0.77, "HISS": 1.28, "TASK": 0.18, "r²SCAN": 0.22}, {"member": "6.1 Å into the Al₀.₂₅Ga₀.₇₅N from interface 2, the N face, (000-1), of Al₀.₂₅Ga₀.₇₅N under Al₂O₃ (at N67, which was bonded to four Ga)", "note": "In HSE06 these two charges are never the lowest together.", "HSE06": 0.86, "HISS": 1.33, "TASK": 0.3, "r²SCAN": 0.31}], "agreement": {"margin": 0.05, "HISS against HSE06": {"on_each_member's_sign": {"agree": 3, "disagree": 0}, "on_each_pair's_order": {"agree": 2, "disagree": 0, "too_close_to_tell": 1}, "mean_difference": 0.473, "mean_absolute_difference_as_percent_of_the_mean_size": 53.8, "mean_absolute_difference_in_changes_between_members_as_percent_of_their_mean_size": 29.2}, "TASK against HSE06": {"on_each_member's_sign": {"agree": 3, "disagree": 0}, "on_each_pair's_order": {"agree": 3, "disagree": 0}, "mean_difference": -0.573, "mean_absolute_difference_as_percent_of_the_mean_size": 65.2, "mean_absolute_difference_in_changes_between_members_as_percent_of_their_mean_size": 12.5}, "r²SCAN against HSE06": {"on_each_member's_sign": {"agree": 3, "disagree": 0}, "on_each_pair's_order": {"agree": 3, "disagree": 0}, "mean_difference": -0.557, "mean_absolute_difference_as_percent_of_the_mean_size": 63.3, "mean_absolute_difference_in_changes_between_members_as_percent_of_their_mean_size": 8.3}}}, {"quantity": "the level +1/0, in eV over the valence edge of Al₀.₂₅Ga₀.₇₅N", "methods_and_checks": ["Plane-wave PAW DFT, with waves that fade out about a cutoff of 510 eV and end at 561, the one k-point (¼, ¼, ¼) and 0.01 eV of Gaussian smearing. The meta-GGA r²SCAN and the screened hybrid HSE06 each relaxed all the atoms, at a fixed lattice. Each cell is a periodic stack of 200 to 350 atoms or so, and a charge's images are corrected for in a model of layered dielectrics. Each charge has the lowest form that a search found near that site with the charge kept at the defect. Where a level lies outside the stack's gap, one of its charges is only metastable, and may lie several eV over a form that gives its carrier to the bands. A layer's band edges are calculated apart, in the same functional on a k-mesh, and lined up by the potential at its inner atoms. They are the bulk material's, and lack a thin layer's confinement, though a monolayer's are those of the lone sheet. A crystal's have r²SCAN's shift from spin–orbit coupling, which nothing else has, and a glass's lie in the tails of its bands. Against 10 measured levels of dangling bonds at Si and SiC under SiO₂, HSE06 was 0.58 eV off on average (28% of the gap). That failed our check, as it did no better between like cases than predicting no change. On Si its +1/0 levels were on average 0.31 eV too low (28%), and its 0/−1 levels 0.13 eV too high (12%). On SiC those of a C adatom over a second-layer C, which may not be the measured centre, were 2.01 eV too high (62%). On the hollow site, which was tried afterwards, its +1/0 level was 0.43 eV too low (13%), and its 0/−1 level 0.92 eV too high (28%). Against 46 measured levels of main-group defects in bulk crystals, placed in the middle of such stacks' channels, HSE06 gave a value for 43, and was 0.13 eV off on average (7% of the gap). That missed our marks, but beat predicting no change between like cases. Against 24 measured levels of transition metals placed likewise, HSE06 was 0.18 eV off on average (13% of the gap). That passed our check. Against 9 measured levels in insulators, which are less surely assigned, HSE06 gave a value for 7, and was 0.54 eV off on average (8% of the insulator's calculated gap), mostly too low. That missed our marks, but beat predicting no change between like cases. Against 36 measured valence offsets at insulators, HSE06 was 0.73 eV off on average (36% of their size), mostly too low. That missed our marks, but beat predicting no change between like cases. HSE06's isotropic hyperfine couplings were a median of 22% from 9 measured ones. That missed our marks, but beat predicting no change between like cases. On Al₂O₃ on Al₀.₂₅Ga₀.₇₅N(0001): The disorder of so small a cell leaves a built-in field of about 0.6 V/nm in the film, in HSE06, which shifts its levels with depth. The Al₂O₃ has partly ordered, following the crystal, with its O in five planes, so it is no true glass, though its band edges are taken as the glass's."], "members": [{"member": "0.9 Å into the Al₀.₂₅Ga₀.₇₅N from interface 2, the N face, (000-1), of Al₀.₂₅Ga₀.₇₅N under Al₂O₃ (at N11, which was bonded to three Ga and one Al)", "note": "In HSE06's charge +3 a neighbouring O has moved into the vacant site and left its own, which makes another defect. So a level between such a charge and another joins two different defects. In HSE06 these atoms have left their sites in the clean stack, by up to 2.7 Å: in charge +3, Al251. The energies and levels of such a charge include that rearrangement.", "HSE06": 3.65, "HISS": 4.15, "TASK": 3.24, "r²SCAN": 2.97}, {"member": "3.5 Å into the Al₀.₂₅Ga₀.₇₅N from interface 2, the N face, (000-1), of Al₀.₂₅Ga₀.₇₅N under Al₂O₃ (at N40, which was bonded to four Ga)", "HSE06": 3.32, "HISS": 3.88, "TASK": 2.89, "r²SCAN": 2.64}, {"member": "6.1 Å into the Al₀.₂₅Ga₀.₇₅N from interface 2, the N face, (000-1), of Al₀.₂₅Ga₀.₇₅N under Al₂O₃ (at N67, which was bonded to four Ga)", "HSE06": 3.32, "HISS": 3.99, "TASK": 2.83, "r²SCAN": 2.61}], "agreement": {"margin": 0.05, "HISS against HSE06": {"on_each_member's_sign": {"agree": 3, "disagree": 0}, "on_each_pair's_order": {"agree": 2, "disagree": 0, "too_close_to_tell": 1}, "mean_difference": 0.577, "mean_absolute_difference_as_percent_of_the_mean_size": 16.8, "mean_absolute_difference_in_changes_between_members_as_percent_of_their_mean_size": 51.5}, "TASK against HSE06": {"on_each_member's_sign": {"agree": 3, "disagree": 0}, "on_each_pair's_order": {"agree": 2, "disagree": 0, "too_close_to_tell": 1}, "mean_difference": -0.443, "mean_absolute_difference_as_percent_of_the_mean_size": 12.9, "mean_absolute_difference_in_changes_between_members_as_percent_of_their_mean_size": 24.2}, "r²SCAN against HSE06": {"on_each_member's_sign": {"agree": 3, "disagree": 0}, "on_each_pair's_order": {"agree": 2, "disagree": 0, "too_close_to_tell": 1}, "mean_difference": -0.69, "mean_absolute_difference_as_percent_of_the_mean_size": 20.1, "mean_absolute_difference_in_changes_between_members_as_percent_of_their_mean_size": 9.1}}}, {"quantity": "the level 0/−1, in eV over the valence edge of Al₀.₂₅Ga₀.₇₅N", "methods_and_checks": ["Plane-wave PAW DFT, with waves that fade out about a cutoff of 510 eV and end at 561, the one k-point (¼, ¼, ¼) and 0.01 eV of Gaussian smearing. The meta-GGA r²SCAN and the screened hybrid HSE06 each relaxed all the atoms, at a fixed lattice. Each cell is a periodic stack of 200 to 350 atoms or so, and a charge's images are corrected for in a model of layered dielectrics. Each charge has the lowest form that a search found near that site with the charge kept at the defect. Where a level lies outside the stack's gap, one of its charges is only metastable, and may lie several eV over a form that gives its carrier to the bands. A layer's band edges are calculated apart, in the same functional on a k-mesh, and lined up by the potential at its inner atoms. They are the bulk material's, and lack a thin layer's confinement, though a monolayer's are those of the lone sheet. A crystal's have r²SCAN's shift from spin–orbit coupling, which nothing else has, and a glass's lie in the tails of its bands. Against 10 measured levels of dangling bonds at Si and SiC under SiO₂, HSE06 was 0.58 eV off on average (28% of the gap). That failed our check, as it did no better between like cases than predicting no change. On Si its +1/0 levels were on average 0.31 eV too low (28%), and its 0/−1 levels 0.13 eV too high (12%). On SiC those of a C adatom over a second-layer C, which may not be the measured centre, were 2.01 eV too high (62%). On the hollow site, which was tried afterwards, its +1/0 level was 0.43 eV too low (13%), and its 0/−1 level 0.92 eV too high (28%). Against 46 measured levels of main-group defects in bulk crystals, placed in the middle of such stacks' channels, HSE06 gave a value for 43, and was 0.13 eV off on average (7% of the gap). That missed our marks, but beat predicting no change between like cases. Against 24 measured levels of transition metals placed likewise, HSE06 was 0.18 eV off on average (13% of the gap). That passed our check. Against 9 measured levels in insulators, which are less surely assigned, HSE06 gave a value for 7, and was 0.54 eV off on average (8% of the insulator's calculated gap), mostly too low. That missed our marks, but beat predicting no change between like cases. Against 36 measured valence offsets at insulators, HSE06 was 0.73 eV off on average (36% of their size), mostly too low. That missed our marks, but beat predicting no change between like cases. HSE06's isotropic hyperfine couplings were a median of 22% from 9 measured ones. That missed our marks, but beat predicting no change between like cases. On Al₂O₃ on Al₀.₂₅Ga₀.₇₅N(0001): The disorder of so small a cell leaves a built-in field of about 0.6 V/nm in the film, in HSE06, which shifts its levels with depth. The Al₂O₃ has partly ordered, following the crystal, with its O in five planes, so it is no true glass, though its band edges are taken as the glass's."], "members": [{"member": "0.9 Å into the Al₀.₂₅Ga₀.₇₅N from interface 2, the N face, (000-1), of Al₀.₂₅Ga₀.₇₅N under Al₂O₃ (at N11, which was bonded to three Ga and one Al)", "note": "In HSE06's charge +3 a neighbouring O has moved into the vacant site and left its own, which makes another defect. So a level between such a charge and another joins two different defects. In HSE06 these atoms have left their sites in the clean stack, by up to 2.7 Å: in charge +3, Al251. The energies and levels of such a charge include that rearrangement.", "HSE06": 4.06, "HISS": 4.59, "TASK": 3.74, "r²SCAN": 3.45}, {"member": "3.5 Å into the Al₀.₂₅Ga₀.₇₅N from interface 2, the N face, (000-1), of Al₀.₂₅Ga₀.₇₅N under Al₂O₃ (at N40, which was bonded to four Ga)", "HSE06": 3.34, "HISS": 3.86, "TASK": 2.91, "r²SCAN": 2.77}, {"member": "6.1 Å into the Al₀.₂₅Ga₀.₇₅N from interface 2, the N face, (000-1), of Al₀.₂₅Ga₀.₇₅N under Al₂O₃ (at N67, which was bonded to four Ga)", "HSE06": 3.36, "HISS": 3.88, "TASK": 2.94, "r²SCAN": 2.79}], "agreement": {"margin": 0.05, "HISS against HSE06": {"on_each_member's_sign": {"agree": 3, "disagree": 0}, "on_each_pair's_order": {"agree": 2, "disagree": 0, "too_close_to_tell": 1}, "mean_difference": 0.523, "mean_absolute_difference_as_percent_of_the_mean_size": 14.6, "mean_absolute_difference_in_changes_between_members_as_percent_of_their_mean_size": 1.4}, "TASK against HSE06": {"on_each_member's_sign": {"agree": 3, "disagree": 0}, "on_each_pair's_order": {"agree": 2, "disagree": 0, "too_close_to_tell": 1}, "mean_difference": -0.39, "mean_absolute_difference_as_percent_of_the_mean_size": 10.9, "mean_absolute_difference_in_changes_between_members_as_percent_of_their_mean_size": 15.3}, "r²SCAN against HSE06": {"on_each_member's_sign": {"agree": 3, "disagree": 0}, "on_each_pair's_order": {"agree": 2, "disagree": 0, "too_close_to_tell": 1}, "mean_difference": -0.583, "mean_absolute_difference_as_percent_of_the_mean_size": 16.3, "mean_absolute_difference_in_changes_between_members_as_percent_of_their_mean_size": 5.6}}}, {"quantity": "the formation energy of charge +3, in eV, with atoms exchanged with their elements and the Fermi level at the valence edge of Al₀.₂₅Ga₀.₇₅N", "methods_and_checks": ["Plane-wave PAW DFT, with waves that fade out about a cutoff of 510 eV and end at 561, the one k-point (¼, ¼, ¼) and 0.01 eV of Gaussian smearing. The meta-GGA r²SCAN and the screened hybrid HSE06 each relaxed all the atoms, at a fixed lattice. Each cell is a periodic stack of 200 to 350 atoms or so, and a charge's images are corrected for in a model of layered dielectrics. Each charge has the lowest form that a search found near that site with the charge kept at the defect. Where a level lies outside the stack's gap, one of its charges is only metastable, and may lie several eV over a form that gives its carrier to the bands. A layer's band edges are calculated apart, in the same functional on a k-mesh, and lined up by the potential at its inner atoms. They are the bulk material's, and lack a thin layer's confinement, though a monolayer's are those of the lone sheet. A crystal's have r²SCAN's shift from spin–orbit coupling, which nothing else has, and a glass's lie in the tails of its bands. Against 10 measured levels of dangling bonds at Si and SiC under SiO₂, HSE06 was 0.58 eV off on average (28% of the gap). That failed our check, as it did no better between like cases than predicting no change. On Si its +1/0 levels were on average 0.31 eV too low (28%), and its 0/−1 levels 0.13 eV too high (12%). On SiC those of a C adatom over a second-layer C, which may not be the measured centre, were 2.01 eV too high (62%). On the hollow site, which was tried afterwards, its +1/0 level was 0.43 eV too low (13%), and its 0/−1 level 0.92 eV too high (28%). Against 46 measured levels of main-group defects in bulk crystals, placed in the middle of such stacks' channels, HSE06 gave a value for 43, and was 0.13 eV off on average (7% of the gap). That missed our marks, but beat predicting no change between like cases. Against 24 measured levels of transition metals placed likewise, HSE06 was 0.18 eV off on average (13% of the gap). That passed our check. Against 9 measured levels in insulators, which are less surely assigned, HSE06 gave a value for 7, and was 0.54 eV off on average (8% of the insulator's calculated gap), mostly too low. That missed our marks, but beat predicting no change between like cases. Against 36 measured valence offsets at insulators, HSE06 was 0.73 eV off on average (36% of their size), mostly too low. That missed our marks, but beat predicting no change between like cases. HSE06's isotropic hyperfine couplings were a median of 22% from 9 measured ones. That missed our marks, but beat predicting no change between like cases. On Al₂O₃ on Al₀.₂₅Ga₀.₇₅N(0001): The disorder of so small a cell leaves a built-in field of about 0.6 V/nm in the film, in HSE06, which shifts its levels with depth. The Al₂O₃ has partly ordered, following the crystal, with its O in five planes, so it is no true glass, though its band edges are taken as the glass's."], "members": [{"member": "0.9 Å into the Al₀.₂₅Ga₀.₇₅N from interface 2, the N face, (000-1), of Al₀.₂₅Ga₀.₇₅N under Al₂O₃ (at N11, which was bonded to three Ga and one Al)", "note": "In HSE06's charge +3 a neighbouring O has moved into the vacant site and left its own, which makes another defect. So a level between such a charge and another joins two different defects. In HSE06 these atoms have left their sites in the clean stack, by up to 2.7 Å: in charge +3, Al251. The energies and levels of such a charge include that rearrangement.", "HSE06": -2.31, "HISS": -3.42, "r²SCAN": -0.2}, {"member": "3.5 Å into the Al₀.₂₅Ga₀.₇₅N from interface 2, the N face, (000-1), of Al₀.₂₅Ga₀.₇₅N under Al₂O₃ (at N40, which was bonded to four Ga)", "HSE06": -1.14, "HISS": -2.14, "r²SCAN": 0.83}, {"member": "6.1 Å into the Al₀.₂₅Ga₀.₇₅N from interface 2, the N face, (000-1), of Al₀.₂₅Ga₀.₇₅N under Al₂O₃ (at N67, which was bonded to four Ga)", "HSE06": -0.91, "HISS": -1.98, "r²SCAN": 1.05}], "agreement": {"margin": 0.05, "all methods": {"on_each_member's_sign": {"agree": 1, "disagree": 2}, "on_each_pair's_order": {"agree": 3, "disagree": 0}}, "HISS against HSE06": {"on_each_member's_sign": {"agree": 3, "disagree": 0}, "on_each_pair's_order": {"agree": 3, "disagree": 0}, "mean_difference": -1.06, "mean_absolute_difference_as_percent_of_the_mean_size": 72.9, "mean_absolute_difference_in_changes_between_members_as_percent_of_their_mean_size": 7.9}, "r²SCAN against HSE06": {"on_each_member's_sign": {"agree": 1, "disagree": 2}, "on_each_pair's_order": {"agree": 3, "disagree": 0}, "mean_difference": 2.01, "mean_absolute_difference_as_percent_of_the_mean_size": 138.5, "mean_absolute_difference_in_changes_between_members_as_percent_of_their_mean_size": 10.7}}}, {"quantity": "the formation energy of charge +2, in eV, with atoms exchanged with their elements and the Fermi level at the valence edge of Al₀.₂₅Ga₀.₇₅N", "methods_and_checks": ["Plane-wave PAW DFT, with waves that fade out about a cutoff of 510 eV and end at 561, the one k-point (¼, ¼, ¼) and 0.01 eV of Gaussian smearing. The meta-GGA r²SCAN and the screened hybrid HSE06 each relaxed all the atoms, at a fixed lattice. Each cell is a periodic stack of 200 to 350 atoms or so, and a charge's images are corrected for in a model of layered dielectrics. Each charge has the lowest form that a search found near that site with the charge kept at the defect. Where a level lies outside the stack's gap, one of its charges is only metastable, and may lie several eV over a form that gives its carrier to the bands. A layer's band edges are calculated apart, in the same functional on a k-mesh, and lined up by the potential at its inner atoms. They are the bulk material's, and lack a thin layer's confinement, though a monolayer's are those of the lone sheet. A crystal's have r²SCAN's shift from spin–orbit coupling, which nothing else has, and a glass's lie in the tails of its bands. Against 10 measured levels of dangling bonds at Si and SiC under SiO₂, HSE06 was 0.58 eV off on average (28% of the gap). That failed our check, as it did no better between like cases than predicting no change. On Si its +1/0 levels were on average 0.31 eV too low (28%), and its 0/−1 levels 0.13 eV too high (12%). On SiC those of a C adatom over a second-layer C, which may not be the measured centre, were 2.01 eV too high (62%). On the hollow site, which was tried afterwards, its +1/0 level was 0.43 eV too low (13%), and its 0/−1 level 0.92 eV too high (28%). Against 46 measured levels of main-group defects in bulk crystals, placed in the middle of such stacks' channels, HSE06 gave a value for 43, and was 0.13 eV off on average (7% of the gap). That missed our marks, but beat predicting no change between like cases. Against 24 measured levels of transition metals placed likewise, HSE06 was 0.18 eV off on average (13% of the gap). That passed our check. Against 9 measured levels in insulators, which are less surely assigned, HSE06 gave a value for 7, and was 0.54 eV off on average (8% of the insulator's calculated gap), mostly too low. That missed our marks, but beat predicting no change between like cases. Against 36 measured valence offsets at insulators, HSE06 was 0.73 eV off on average (36% of their size), mostly too low. That missed our marks, but beat predicting no change between like cases. HSE06's isotropic hyperfine couplings were a median of 22% from 9 measured ones. That missed our marks, but beat predicting no change between like cases. On Al₂O₃ on Al₀.₂₅Ga₀.₇₅N(0001): The disorder of so small a cell leaves a built-in field of about 0.6 V/nm in the film, in HSE06, which shifts its levels with depth. The Al₂O₃ has partly ordered, following the crystal, with its O in five planes, so it is no true glass, though its band edges are taken as the glass's."], "members": [{"member": "0.9 Å into the Al₀.₂₅Ga₀.₇₅N from interface 2, the N face, (000-1), of Al₀.₂₅Ga₀.₇₅N under Al₂O₃ (at N11, which was bonded to three Ga and one Al)", "note": "In HSE06's charge +3 a neighbouring O has moved into the vacant site and left its own, which makes another defect. So a level between such a charge and another joins two different defects. In HSE06 these atoms have left their sites in the clean stack, by up to 2.7 Å: in charge +3, Al251. The energies and levels of such a charge include that rearrangement.", "HSE06": -1.06, "HISS": -1.63, "r²SCAN": 0.29}, {"member": "3.5 Å into the Al₀.₂₅Ga₀.₇₅N from interface 2, the N face, (000-1), of Al₀.₂₅Ga₀.₇₅N under Al₂O₃ (at N40, which was bonded to four Ga)", "HSE06": -0.12, "HISS": -0.7, "r²SCAN": 1.2}, {"member": "6.1 Å into the Al₀.₂₅Ga₀.₇₅N from interface 2, the N face, (000-1), of Al₀.₂₅Ga₀.₇₅N under Al₂O₃ (at N67, which was bonded to four Ga)", "HSE06": -0.04, "HISS": -0.66, "r²SCAN": 1.32}], "agreement": {"margin": 0.05, "all methods": {"on_each_member's_sign": {"agree": 0, "disagree": 3}, "on_each_pair's_order": {"agree": 2, "disagree": 0, "too_close_to_tell": 1}}, "HISS against HSE06": {"on_each_member's_sign": {"agree": 2, "disagree": 0, "too_close_to_tell": 1}, "on_each_pair's_order": {"agree": 2, "disagree": 0, "too_close_to_tell": 1}, "mean_difference": -0.59, "mean_absolute_difference_as_percent_of_the_mean_size": 145.1, "mean_absolute_difference_in_changes_between_members_as_percent_of_their_mean_size": 4.9}, "r²SCAN against HSE06": {"on_each_member's_sign": {"agree": 0, "disagree": 2, "too_close_to_tell": 1}, "on_each_pair's_order": {"agree": 3, "disagree": 0}, "mean_difference": 1.34, "mean_absolute_difference_as_percent_of_the_mean_size": 330.3, "mean_absolute_difference_in_changes_between_members_as_percent_of_their_mean_size": 3.9}}}, {"quantity": "the formation energy of charge +1, in eV, with atoms exchanged with their elements and the Fermi level at the valence edge of Al₀.₂₅Ga₀.₇₅N", "methods_and_checks": ["Plane-wave PAW DFT, with waves that fade out about a cutoff of 510 eV and end at 561, the one k-point (¼, ¼, ¼) and 0.01 eV of Gaussian smearing. The meta-GGA r²SCAN and the screened hybrid HSE06 each relaxed all the atoms, at a fixed lattice. Each cell is a periodic stack of 200 to 350 atoms or so, and a charge's images are corrected for in a model of layered dielectrics. Each charge has the lowest form that a search found near that site with the charge kept at the defect. Where a level lies outside the stack's gap, one of its charges is only metastable, and may lie several eV over a form that gives its carrier to the bands. A layer's band edges are calculated apart, in the same functional on a k-mesh, and lined up by the potential at its inner atoms. They are the bulk material's, and lack a thin layer's confinement, though a monolayer's are those of the lone sheet. A crystal's have r²SCAN's shift from spin–orbit coupling, which nothing else has, and a glass's lie in the tails of its bands. Against 10 measured levels of dangling bonds at Si and SiC under SiO₂, HSE06 was 0.58 eV off on average (28% of the gap). That failed our check, as it did no better between like cases than predicting no change. On Si its +1/0 levels were on average 0.31 eV too low (28%), and its 0/−1 levels 0.13 eV too high (12%). On SiC those of a C adatom over a second-layer C, which may not be the measured centre, were 2.01 eV too high (62%). On the hollow site, which was tried afterwards, its +1/0 level was 0.43 eV too low (13%), and its 0/−1 level 0.92 eV too high (28%). Against 46 measured levels of main-group defects in bulk crystals, placed in the middle of such stacks' channels, HSE06 gave a value for 43, and was 0.13 eV off on average (7% of the gap). That missed our marks, but beat predicting no change between like cases. Against 24 measured levels of transition metals placed likewise, HSE06 was 0.18 eV off on average (13% of the gap). That passed our check. Against 9 measured levels in insulators, which are less surely assigned, HSE06 gave a value for 7, and was 0.54 eV off on average (8% of the insulator's calculated gap), mostly too low. That missed our marks, but beat predicting no change between like cases. Against 36 measured valence offsets at insulators, HSE06 was 0.73 eV off on average (36% of their size), mostly too low. That missed our marks, but beat predicting no change between like cases. HSE06's isotropic hyperfine couplings were a median of 22% from 9 measured ones. That missed our marks, but beat predicting no change between like cases. On Al₂O₃ on Al₀.₂₅Ga₀.₇₅N(0001): The disorder of so small a cell leaves a built-in field of about 0.6 V/nm in the film, in HSE06, which shifts its levels with depth. The Al₂O₃ has partly ordered, following the crystal, with its O in five planes, so it is no true glass, though its band edges are taken as the glass's."], "members": [{"member": "0.9 Å into the Al₀.₂₅Ga₀.₇₅N from interface 2, the N face, (000-1), of Al₀.₂₅Ga₀.₇₅N under Al₂O₃ (at N11, which was bonded to three Ga and one Al)", "note": "In HSE06's charge +3 a neighbouring O has moved into the vacant site and left its own, which makes another defect. So a level between such a charge and another joins two different defects. In HSE06 these atoms have left their sites in the clean stack, by up to 2.7 Å: in charge +3, Al251. The energies and levels of such a charge include that rearrangement.", "HSE06": -0.06, "HISS": -0.19, "r²SCAN": 0.73}, {"member": "3.5 Å into the Al₀.₂₅Ga₀.₇₅N from interface 2, the N face, (000-1), of Al₀.₂₅Ga₀.₇₅N under Al₂O₃ (at N40, which was bonded to four Ga)", "HSE06": 0.65, "HISS": 0.58, "r²SCAN": 1.43}, {"member": "6.1 Å into the Al₀.₂₅Ga₀.₇₅N from interface 2, the N face, (000-1), of Al₀.₂₅Ga₀.₇₅N under Al₂O₃ (at N67, which was bonded to four Ga)", "HSE06": 0.82, "HISS": 0.67, "r²SCAN": 1.63}], "agreement": {"margin": 0.05, "all methods": {"on_each_member's_sign": {"agree": 2, "disagree": 1}, "on_each_pair's_order": {"agree": 3, "disagree": 0}}, "HISS against HSE06": {"on_each_member's_sign": {"agree": 3, "disagree": 0}, "on_each_pair's_order": {"agree": 3, "disagree": 0}, "mean_difference": -0.117, "mean_absolute_difference_as_percent_of_the_mean_size": 22.9, "mean_absolute_difference_in_changes_between_members_as_percent_of_their_mean_size": 9.1}, "r²SCAN against HSE06": {"on_each_member's_sign": {"agree": 2, "disagree": 1}, "on_each_pair's_order": {"agree": 3, "disagree": 0}, "mean_difference": 0.793, "mean_absolute_difference_as_percent_of_the_mean_size": 155.6, "mean_absolute_difference_in_changes_between_members_as_percent_of_their_mean_size": 3.4}}}, {"quantity": "the formation energy of charge 0, in eV, with atoms exchanged with their elements", "methods_and_checks": ["Plane-wave PAW DFT, with waves that fade out about a cutoff of 510 eV and end at 561, the one k-point (¼, ¼, ¼) and 0.01 eV of Gaussian smearing. The meta-GGA r²SCAN and the screened hybrid HSE06 each relaxed all the atoms, at a fixed lattice. Each cell is a periodic stack of 200 to 350 atoms or so, and a charge's images are corrected for in a model of layered dielectrics. Each charge has the lowest form that a search found near that site with the charge kept at the defect. Where a level lies outside the stack's gap, one of its charges is only metastable, and may lie several eV over a form that gives its carrier to the bands. A layer's band edges are calculated apart, in the same functional on a k-mesh, and lined up by the potential at its inner atoms. They are the bulk material's, and lack a thin layer's confinement, though a monolayer's are those of the lone sheet. A crystal's have r²SCAN's shift from spin–orbit coupling, which nothing else has, and a glass's lie in the tails of its bands. Against 10 measured levels of dangling bonds at Si and SiC under SiO₂, HSE06 was 0.58 eV off on average (28% of the gap). That failed our check, as it did no better between like cases than predicting no change. On Si its +1/0 levels were on average 0.31 eV too low (28%), and its 0/−1 levels 0.13 eV too high (12%). On SiC those of a C adatom over a second-layer C, which may not be the measured centre, were 2.01 eV too high (62%). On the hollow site, which was tried afterwards, its +1/0 level was 0.43 eV too low (13%), and its 0/−1 level 0.92 eV too high (28%). Against 46 measured levels of main-group defects in bulk crystals, placed in the middle of such stacks' channels, HSE06 gave a value for 43, and was 0.13 eV off on average (7% of the gap). That missed our marks, but beat predicting no change between like cases. Against 24 measured levels of transition metals placed likewise, HSE06 was 0.18 eV off on average (13% of the gap). That passed our check. Against 9 measured levels in insulators, which are less surely assigned, HSE06 gave a value for 7, and was 0.54 eV off on average (8% of the insulator's calculated gap), mostly too low. That missed our marks, but beat predicting no change between like cases. Against 36 measured valence offsets at insulators, HSE06 was 0.73 eV off on average (36% of their size), mostly too low. That missed our marks, but beat predicting no change between like cases. HSE06's isotropic hyperfine couplings were a median of 22% from 9 measured ones. That missed our marks, but beat predicting no change between like cases. On Al₂O₃ on Al₀.₂₅Ga₀.₇₅N(0001): The disorder of so small a cell leaves a built-in field of about 0.6 V/nm in the film, in HSE06, which shifts its levels with depth. The Al₂O₃ has partly ordered, following the crystal, with its O in five planes, so it is no true glass, though its band edges are taken as the glass's."], "members": [{"member": "0.9 Å into the Al₀.₂₅Ga₀.₇₅N from interface 2, the N face, (000-1), of Al₀.₂₅Ga₀.₇₅N under Al₂O₃ (at N11, which was bonded to three Ga and one Al)", "note": "In HSE06's charge +3 a neighbouring O has moved into the vacant site and left its own, which makes another defect. So a level between such a charge and another joins two different defects. In HSE06 these atoms have left their sites in the clean stack, by up to 2.7 Å: in charge +3, Al251. The energies and levels of such a charge include that rearrangement.", "HSE06": 3.59, "HISS": 3.96, "r²SCAN": 3.7}, {"member": "3.5 Å into the Al₀.₂₅Ga₀.₇₅N from interface 2, the N face, (000-1), of Al₀.₂₅Ga₀.₇₅N under Al₂O₃ (at N40, which was bonded to four Ga)", "HSE06": 3.96, "HISS": 4.47, "r²SCAN": 4.07}, {"member": "6.1 Å into the Al₀.₂₅Ga₀.₇₅N from interface 2, the N face, (000-1), of Al₀.₂₅Ga₀.₇₅N under Al₂O₃ (at N67, which was bonded to four Ga)", "HSE06": 4.14, "HISS": 4.66, "r²SCAN": 4.24}], "agreement": {"margin": 0.05, "all methods": {"on_each_member's_sign": {"agree": 3, "disagree": 0}, "on_each_pair's_order": {"agree": 3, "disagree": 0}}, "HISS against HSE06": {"on_each_member's_sign": {"agree": 3, "disagree": 0}, "on_each_pair's_order": {"agree": 3, "disagree": 0}, "mean_difference": 0.467, "mean_absolute_difference_as_percent_of_the_mean_size": 12.0, "mean_absolute_difference_in_changes_between_members_as_percent_of_their_mean_size": 27.3}, "r²SCAN against HSE06": {"on_each_member's_sign": {"agree": 3, "disagree": 0}, "on_each_pair's_order": {"agree": 3, "disagree": 0}, "mean_difference": 0.107, "mean_absolute_difference_as_percent_of_the_mean_size": 2.7, "mean_absolute_difference_in_changes_between_members_as_percent_of_their_mean_size": 1.8}}}, {"quantity": "the formation energy of charge −1, in eV, with atoms exchanged with their elements and the Fermi level at the valence edge of Al₀.₂₅Ga₀.₇₅N", "methods_and_checks": ["Plane-wave PAW DFT, with waves that fade out about a cutoff of 510 eV and end at 561, the one k-point (¼, ¼, ¼) and 0.01 eV of Gaussian smearing. The meta-GGA r²SCAN and the screened hybrid HSE06 each relaxed all the atoms, at a fixed lattice. Each cell is a periodic stack of 200 to 350 atoms or so, and a charge's images are corrected for in a model of layered dielectrics. Each charge has the lowest form that a search found near that site with the charge kept at the defect. Where a level lies outside the stack's gap, one of its charges is only metastable, and may lie several eV over a form that gives its carrier to the bands. A layer's band edges are calculated apart, in the same functional on a k-mesh, and lined up by the potential at its inner atoms. They are the bulk material's, and lack a thin layer's confinement, though a monolayer's are those of the lone sheet. A crystal's have r²SCAN's shift from spin–orbit coupling, which nothing else has, and a glass's lie in the tails of its bands. Against 10 measured levels of dangling bonds at Si and SiC under SiO₂, HSE06 was 0.58 eV off on average (28% of the gap). That failed our check, as it did no better between like cases than predicting no change. On Si its +1/0 levels were on average 0.31 eV too low (28%), and its 0/−1 levels 0.13 eV too high (12%). On SiC those of a C adatom over a second-layer C, which may not be the measured centre, were 2.01 eV too high (62%). On the hollow site, which was tried afterwards, its +1/0 level was 0.43 eV too low (13%), and its 0/−1 level 0.92 eV too high (28%). Against 46 measured levels of main-group defects in bulk crystals, placed in the middle of such stacks' channels, HSE06 gave a value for 43, and was 0.13 eV off on average (7% of the gap). That missed our marks, but beat predicting no change between like cases. Against 24 measured levels of transition metals placed likewise, HSE06 was 0.18 eV off on average (13% of the gap). That passed our check. Against 9 measured levels in insulators, which are less surely assigned, HSE06 gave a value for 7, and was 0.54 eV off on average (8% of the insulator's calculated gap), mostly too low. That missed our marks, but beat predicting no change between like cases. Against 36 measured valence offsets at insulators, HSE06 was 0.73 eV off on average (36% of their size), mostly too low. That missed our marks, but beat predicting no change between like cases. HSE06's isotropic hyperfine couplings were a median of 22% from 9 measured ones. That missed our marks, but beat predicting no change between like cases. On Al₂O₃ on Al₀.₂₅Ga₀.₇₅N(0001): The disorder of so small a cell leaves a built-in field of about 0.6 V/nm in the film, in HSE06, which shifts its levels with depth. The Al₂O₃ has partly ordered, following the crystal, with its O in five planes, so it is no true glass, though its band edges are taken as the glass's."], "members": [{"member": "0.9 Å into the Al₀.₂₅Ga₀.₇₅N from interface 2, the N face, (000-1), of Al₀.₂₅Ga₀.₇₅N under Al₂O₃ (at N11, which was bonded to three Ga and one Al)", "note": "In HSE06's charge +3 a neighbouring O has moved into the vacant site and left its own, which makes another defect. So a level between such a charge and another joins two different defects. In HSE06 these atoms have left their sites in the clean stack, by up to 2.7 Å: in charge +3, Al251. The energies and levels of such a charge include that rearrangement.", "HSE06": 7.65, "HISS": 8.54, "r²SCAN": 7.15}, {"member": "3.5 Å into the Al₀.₂₅Ga₀.₇₅N from interface 2, the N face, (000-1), of Al₀.₂₅Ga₀.₇₅N under Al₂O₃ (at N40, which was bonded to four Ga)", "HSE06": 7.31, "HISS": 8.33, "r²SCAN": 6.84}, {"member": "6.1 Å into the Al₀.₂₅Ga₀.₇₅N from interface 2, the N face, (000-1), of Al₀.₂₅Ga₀.₇₅N under Al₂O₃ (at N67, which was bonded to four Ga)", "HSE06": 7.5, "HISS": 8.54, "r²SCAN": 7.03}], "agreement": {"margin": 0.05, "all methods": {"on_each_member's_sign": {"agree": 3, "disagree": 0}, "on_each_pair's_order": {"agree": 2, "disagree": 0, "too_close_to_tell": 1}}, "HISS against HSE06": {"on_each_member's_sign": {"agree": 3, "disagree": 0}, "on_each_pair's_order": {"agree": 2, "disagree": 0, "too_close_to_tell": 1}, "mean_difference": 0.983, "mean_absolute_difference_as_percent_of_the_mean_size": 13.1, "mean_absolute_difference_in_changes_between_members_as_percent_of_their_mean_size": 44.1}, "r²SCAN against HSE06": {"on_each_member's_sign": {"agree": 3, "disagree": 0}, "on_each_pair's_order": {"agree": 3, "disagree": 0}, "mean_difference": -0.48, "mean_absolute_difference_as_percent_of_the_mean_size": 6.4, "mean_absolute_difference_in_changes_between_members_as_percent_of_their_mean_size": 8.8}}}]}